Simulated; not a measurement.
{"material": "amorphous Al₇₆Si₁₂Zr₁₂ oxide", "nominal_atomic_percent": {"Al": 29.01, "O": 61.83, "Si": 4.58, "Zr": 4.58}, "how_its_cells_were_made": "The learned potential PET-MAD-S 1.6 cooled 6 melts of about 99 atoms (starting temperature 2900 to 3500 K) at 64 to 77 K/ps, with its pressure corrected to DFT's, to 45% of their starting temperature, and then to 300 K in a few ps. VASP, in r²SCAN+rVV10 without spin, then relaxed each glass's atoms and volume at 0 K. Springs kept the hot anions from pairing. So fast a quench leaves more disorder than a real glass has, and the composition may really crystallise or unmix.", "cell": "Number 3 of 6. One cell's values scatter about the glass's.", "atoms_in_the_cell": {"Al": 28, "O": 60, "Si": 4, "Zr": 5}, "structure": {"method": "A learned potential's quench, last relaxed in r²SCAN+rVV10 by our DFT code.", "cubic_cell_side_angstrom": 10.211, "positions_angstrom": {"Al": [[8.77, 9.03, 0.25], [8.24, 1.81, 10.2], [3.14, 1.29, 1.68], [6.35, 5.82, 4.64], [8.24, 5.34, 1.38], [7.41, 2.14, 5.72], [5.79, 1.45, 0.93], [3.78, 5.67, 8.58], [0.9, 9.76, 3.53], [9.61, 5.26, 8.76], [8.58, 7.44, 7.58], [8.16, 0.25, 3.08], [1.59, 7.34, 7.38], [7.09, 2.76, 3.04], [0.16, 2.0, 2.01], [3.74, 2.33, 8.86], [7.77, 9.3, 5.69], [0.53, 9.77, 6.58], [6.01, 0.33, 8.06], [5.36, 6.56, 2.11], [0.27, 7.0, 1.5], [4.85, 2.41, 5.94], [8.04, 7.9, 3.07], [3.59, 5.38, 5.61], [4.48, 3.95, 2.44], [5.49, 7.59, 6.92], [6.28, 7.53, 9.62], [1.04, 2.88, 9.85]], "O": [[5.79, 3.02, 1.83], [8.33, 1.83, 4.14], [0.23, 8.43, 0.45], [0.07, 6.66, 7.91], [6.29, 3.13, 6.82], [2.86, 6.09, 7.14], [9.0, 6.66, 2.38], [2.49, 0.32, 3.1], [7.18, 7.7, 6.36], [5.18, 7.98, 0.7], [6.04, 2.51, 4.52], [5.43, 6.38, 8.49], [3.58, 3.61, 5.57], [9.35, 0.37, 9.86], [4.66, 1.43, 7.65], [7.5, 3.34, 9.57], [7.88, 9.07, 1.76], [4.36, 4.01, 8.6], [9.2, 8.96, 6.82], [6.58, 9.91, 4.18], [7.11, 0.55, 6.61], [6.67, 0.88, 9.65], [4.04, 8.11, 2.78], [8.06, 5.66, 7.99], [8.8, 9.03, 4.21], [1.52, 1.53, 0.95], [2.06, 1.8, 8.8], [3.89, 1.09, 5.17], [6.52, 7.17, 3.47], [1.31, 7.96, 5.74], [5.24, 5.15, 3.43], [0.18, 5.83, 4.63], [1.01, 0.38, 5.1], [2.73, 6.19, 4.37], [7.76, 4.94, 4.99], [4.52, 8.55, 5.81], [1.56, 9.05, 7.97], [6.71, 6.09, 0.83], [4.17, 1.82, 0.26], [4.84, 0.19, 1.93], [0.97, 8.01, 3.19], [7.53, 1.42, 1.75], [9.69, 2.74, 0.56], [0.66, 2.96, 3.34], [9.6, 5.62, 0.25], [7.97, 8.0, 9.27], [8.83, 3.02, 6.38], [3.28, 2.74, 2.79], [2.18, 4.08, 0.09], [0.15, 3.65, 8.39], [8.28, 4.05, 2.6], [2.75, 6.52, 9.69], [9.92, 0.41, 2.55], [5.66, 8.82, 8.3], [4.08, 5.34, 1.34], [1.0, 3.18, 5.9], [2.89, 9.5, 0.54], [1.57, 5.96, 1.84], [0.1, 1.08, 7.46], [5.23, 5.96, 6.0]], "Si": [[1.33, 6.96, 4.43], [2.57, 5.49, 0.73], [0.03, 2.62, 7.07], [4.14, 8.97, 1.4]], "Zr": [[4.61, 9.63, 4.25], [1.23, 10.1, 9.66], [9.47, 4.11, 4.5], [6.51, 4.37, 8.29], [2.23, 2.16, 4.55]]}}, "density": {"method": "The volume that VASP's r²SCAN+rVV10 gave after the learned potential's quench.", "known_error": "It was 4% from the measured density (root mean square) in 45 oxide glasses and dense films.", "g_per_cm3": 3.56}, "thermal_conductivity": {"method": "Calculated by the harmonic theory of Allen and Feldman, in r²SCAN+rVV10 without spin, by our plane-wave PAW DFT code. That relaxed the cell's atoms again at its volume, to 0.003 eV/Å, and found its force constants by perturbation theory, at 500 eV and Γ. They were interpolated to 4×4×4 wavevectors, with the long-ranged forces of the Born charges. A mode's diffusivity sums its couplings to the others by the heat flux, and we gave that sum's delta function a Gaussian's standard deviation of 1.5 meV, which is four spacings of the lower half of the modes. The modes have Bose–Einstein statistics, and the structure is frozen at every temperature. Anharmonicity, the long free paths of sound waves, any electrons' heat and a film's interfaces are left out.", "known_error": "It usually reads low, and it failed its check on films. For about 55 bulk oxide glasses at room temperature, it gave a median 0.8 of the measured value, and 0.65 to 1.1 for eight in ten. About a quarter of those were measured as diffusivities, which we multiplied by our own heat capacities. For 19 oxide and nitride films the median was 0.8 too, but that range was 0.5 to 1.6, and it predicted the changes between one laboratory's films no better than assuming none. In–Zn and In–Ga–Zn oxides read 0.45 to 0.75, and no oxide of Hf or Zr could be checked. Other temperatures are nearly unchecked, and the cold values can be much lower still, as Si₃N₄'s was at 100 K.", "cautions": ["Some of these results are doubtful; see the notes after them."], "at_300_k_w_per_m_k": 1.29, "along_x_y_and_z_at_300_k_w_per_m_k": [1.31, 1.27, 1.28], "by_temperature_w_per_m_k": {"100 K": 0.524, "150 K": 0.801, "200 K": 1.01, "250 K": 1.17, "300 K": 1.29, "400 K": 1.43, "500 K": 1.52, "600 K": 1.57}, "notes_on_the_results": {"cautions": ["In this cell, halving or doubling the Gaussian changes the value at 100 K by 11%."]}}, "dielectric_response": {"method": "Perturbation theory in r²SCAN+rVV10 by our DFT code, on a shifted 2×2×2 mesh, with the ions' part from the harmonic modes at Γ. One soft mode can dominate that part in a cell.", "known_error": "These weren't themselves checked against measurements. In 356 oxide cells both constants were a median 2% above those of a method in VASP, whose static constant erred by about 25% against measured oxides. That one was 1.6 to 1.8 times too high for five of nine films with much La or Zr, and only 0.4 to 0.6 of the four highest measured constants, those of Nb₂O₅, SrTa₂O₆, LaLuO₃ and a bismuth borate.", "electronic_dielectric_constant": 3.08, "static_dielectric_constant": 10.4, "mean_born_charges_e": {"Al": 2.85, "O": -1.94, "Si": 3.32, "Zr": 4.61}}, "run_times": ["r²SCAN+rVV10 relaxation, perturbation theory with a field and Allen–Feldman sums in our DFT code (97 atoms): 352 s on 16 vCPUs (AMD EPYC)."]}